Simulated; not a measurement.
{"formula": "MnFeAl4", "space_group": "P4/mmm", "property": "electric field gradients and quadrupole couplings", "method": {"name": "r²SCAN", "program": "dft", "known_error": "In our tests on 74 crystals, none a known magnet or with a U, 83 quadrupole couplings lay typically 10% from the measured ones, but small ones can be far off, and in four salts with nearly degenerate d orbitals Fe's Mössbauer splittings were mostly 1.6 to 3 times too large."}, "notes": ["The gradients are for atoms at rest. Vzz is the tensor's principal value of largest size. A coupling is the size of eQVzz/h, for the isotope's tabulated quadrupole moment Q (Stone, IAEA, INDC(NDS)-0833, 2021). A site's number counts its element's sites in the structure's order.", "The remaining notes are on the crystal's structure and ground state.", "r²SCAN puts the magnetic metals Cr, Fe and Co too low in energy beside many of their compounds, so one that has been made can seem unstable, most of all where that element is among its competing phases.", "r²SCAN can give a metal moments that are too large, or that the real one lacks, and can choose the wrong order."], "caution": "Some of these results are doubtful; see the notes after them.", "values": {"sites": {"Mn": {"Vzz_1e21_V_per_m2": 1.11, "asymmetry": 0.21, "isotope": "55Mn", "quadrupole_coupling_size_MHz": 8.87, "highest_NQR_line_MHz": 2.64}, "Fe": {"Vzz_1e21_V_per_m2": -2.43, "asymmetry": 0.0}, "Al1": {"Vzz_1e21_V_per_m2": -0.22, "asymmetry": 0.8, "Vzz_axis": "along c (towards a neighbouring Al)", "isotope": "27Al", "quadrupole_coupling_size_MHz": 0.791, "highest_NQR_line_MHz": 0.216}, "Al2": {"Vzz_1e21_V_per_m2": -0.84, "asymmetry": 0.0, "Vzz_axis": "along c (towards a neighbouring Al)", "isotope": "27Al", "quadrupole_coupling_size_MHz": 2.97, "highest_NQR_line_MHz": 0.892}}}, "structure": {"cell": {"a": 3.03, "c": 8.708}, "sites": [["Mn", "1a", 0, 0, 0], ["Fe", "1d", 0.5, 0.5, 0.5], ["Al", "2g", 0, 0, 0.3519], ["Al", "2h", 0.5, 0.5, 0.1649]], "relaxed_in": "r²SCAN", "starting_structure": "a calculated one from the Open Quantum Materials Database"}, "ground_state": {"method": "r²SCAN", "program": "dft", "energy_above_hull_meV_per_atom": 35, "magnetic_order": "antiferromagnetic"}, "notes_on_the_results": {"notes": ["By Löwdin's projections, Al1's p orbital along the axis of Vzz holds 0.79 electrons, and the two across it 0.75 each on average; Al2's p orbital along the axis of Vzz holds 0.83 electrons, and the two across it 0.76 each on average. These counts move charge from anions to cations, so they compare only between sites with like neighbours, and to about 0.03 electron. In our tests an imbalance of under 0.2 electron followed the gradient poorly.", "At Mn and Fe, a coarser mesh of k-points may change the gradient by up to a quarter, or by 0.04 × 10²¹ V/m² where it is small.", "The gradients are those of the magnetic state, whose order, uneven filling of the orbitals or slight distortion can give a site a gradient or an asymmetry that the structure's symmetry forbids. Where it makes a site's atoms differ, the largest is given. Vzz runs from −0.84 to −0.43 at Al2. An NQR line leaves out the hyperfine field of that order, which would split it.", "Where the asymmetry is near 1, Vzz's sign and axis say little."]}, "run_times": {"this_property": ["r²SCAN single point with electric field gradients, 2 runs (24 atoms, spin-polarised): 17 s (256 k-points) and 34 s (576 k-points) on 16 vCPUs (AMD EPYC).", "r²SCAN single point (24 atoms, 256 k-points, spin-polarised): 25 s on 16 vCPUs (AMD EPYC).", "Together these used 20 vCPU-minutes."]}}